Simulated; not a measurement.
{"formula": "CaWO4", "space_group": "I4_1/a", "property": "a first look at the phonon spectrum and its stability", "method": {"name": "harmonic phonons in a learned potential, starting from the crystal as relaxed in r²SCAN", "program": "the learned potential PET-OMAD", "settings": {"potential": "PET-OMAD"}, "run_in": "PET-OMAD", "by_quantity": ["standard entropy: PET-OMAD, harmonic, on a structure that the potential relaxed and DFT didn't, at 298 K", "heat capacity: PET-OMAD, harmonic, at constant volume, on a structure that the potential relaxed and DFT didn't, at 298 K", "highest phonon at Γ without LO–TO splitting: PET-OMAD, harmonic, on a structure that the potential relaxed and DFT didn't"], "in_general": "The potential, and not DFT, relaxes the crystal. Force constants come from moving each atom in a supercell. A potential has no electric fields or spins, so the LO–TO splitting is missing. In PET-MAD, 14 of 217 non-magnetic crystals known at room temperature have imaginary modes, and nine in ten of the stable ones' entropies lie within 8% of measured ones (CRC Handbook; Robie and Hemingway, 1995). The potential gives the forces, and no DFT is run. Our own scripts relax the crystal, and find the force constants and frequencies at the calculated wavevectors. phonopy interpolates, and the scripts sum over its modes."}, "notes": ["Dispersion: every mode's frequency in cm⁻¹ along three lines from Γ, in the reciprocal axes of the conventional cell, up to the wave that doubles the primitive cell. A point with * is interpolated."], "values": {"has_no_imaginary_phonon_by_a_learned_potential": true, "lowest_optical_phonon_at_Γ_(negative_if_imaginary)_by_a_learned_potential_in_cm⁻¹": 71, "highest_phonon_at_Γ_without_the_LO_shift_by_a_learned_potential_in_cm⁻¹": 898, "lowest_phonon_among_the_waves_that_double_the_cell_(negative_if_imaginary)_by_a_learned_potential_in_cm⁻¹": 40, "most_imaginary_phonon_(negative_or_0_if_there_is_none)_by_a_learned_potential_in_cm⁻¹": 0, "top_of_the_phonon_spectrum_by_a_learned_potential_in_cm⁻¹": 910, "mean_phonon_frequency_by_a_learned_potential_in_cm⁻¹": 361, "ratio_of_the_lowest_phonon_gap's_upper_edge_to_its_lower_(1_if_there_is_no_gap)_by_a_learned_potential": 1.1, "zero-point_energy_by_a_learned_potential_in_meV_per_atom": 67.1, "vibrational_entropy_at_298_K_by_a_learned_potential_in_J/(K·mol_of_atoms)": 22.2, "harmonic_heat_capacity_at_298_K_by_a_learned_potential_in_J/(K·mol_of_atoms)": 19.0}, "structure": {"origin_choice": 2, "cell": {"a": 5.241, "c": 11.345}, "sites": [["Ca", "4a", 0, 0.25, 0.125], ["W", "4b", 0, 0.25, 0.625], ["O", "16f", 0.1539, 0.0086, 0.7109]], "relaxed_in": "r²SCAN", "starting_structure": "a measured one from the Crystallography Open Database"}, "notes_on_the_results": {"notes": ["Harmonic phonons in the learned potential PET-OMAD, which learned PBEsol, from moving each atom in a supercell at least 10 Å across. The potential itself relaxed the crystal, to 12.80 Å³ per atom, and every value here is for that structure, which DFT didn't relax. The potential has no electric fields, so a polar insulator's LO–TO splitting is missing, and the top of its spectrum may be too low.", "Stability: no mode is imaginary at the wavevectors that were calculated, and the interpolation finds none between them, though it can miss a weak instability to a uniform strain.", "At Γ the optical modes are at 71, 112 (×2), 131 (×2), 165, 187 (×2), 193 (×2), 209, 215, 223, 253, 269 (×2), 291 (×2), 313, 317, 381, 387 (×2), 415, 420, 769, 778 (×2), 785 (×2), 821, 891 and 898 cm⁻¹. The whole spectrum's top is 910 cm⁻¹.", "On the zone's boundary, where a wave doubles the cell, the lowest mode at each point is 40 cm⁻¹ at q = (1/2, 0, 1/2), 49 cm⁻¹ at q = (0, 0, 1) and 69 cm⁻¹ at q = (1/2, 1/2, 0). The softest has 74% of its kinetic energy on W and 20% on O. O moves furthest. Here q is in the reciprocal axes of the conventional cell.", "Branches, with each element's share of their kinetic energy: 6 from 0 to 119 cm⁻¹ (76% W, 19% O); 22 from 131 to 420 cm⁻¹ (71% O, 26% Ca); 6 from 766 to 874 cm⁻¹ (89% O, 11% W); 2 from 889 to 910 cm⁻¹ (99% O). The widest gap between them spans 346 cm⁻¹. The lowest gap runs from 119 to 131 cm⁻¹, and the frequency of its upper edge is 1.10 times that of its lower edge.", "The mean frequency is 361 cm⁻¹. By element it is 197 for Ca, 180 for W and 447 for O. At 298 K the root-mean-square displacement along one axis, averaged over all directions, is 0.098 Å for Ca, 0.097 Å for W and 0.114 Å for O.", "The zero-point energy is 67.1 meV per atom, and the vibrational free energy, with it, is 34 meV per atom at 298 K, −61 at 600 K and −241 at 1000 K. At 298 K the entropy is 22.2 and the heat capacity at constant volume 19.0 J/(K·mol of atoms), which is 76% of 3R. These leave out anharmonicity, thermal expansion and any part of the electrons or spins.", "Along (ζ, 0, 0), ζ = 0: 0 (×3), 71, 112 (×2), 131 (×2), 165, 187 (×2), 193 (×2), 209, 215, 223, 253, 269 (×2), 291 (×2), 313, 317, 381, 387 (×2), 415, 420, 769, 778 (×2), 785 (×2), 821, 891, 898; ζ = 1/2*: 45, 48, 88, 95, 108, 111, 138, 146, 171, 181, 184, 196, 197, 201, 214, 239, 243, 252, 297, 308, 309, 352, 353, 372, 382, 389, 400, 406, 767, 774, 780, 793, 813, 868, 897, 901; ζ = 1: 49 (×2), 67 (×2), 84 (×2), 141 (×2), 169 (×2), 193 (×2), 199 (×2), 215 (×2), 218 (×2), 327 (×2), 336 (×2), 358 (×2), 386 (×2), 413 (×2), 769 (×2), 797 (×2), 849 (×2), 901 (×2).", "Along (ζ, ζ, 0), ζ = 0: as above; ζ = 1/4*: 35, 43, 70, 98, 103, 110, 150, 151, 160, 174, 183, 184, 211, 223, 224, 238, 242, 272, 280, 282, 299, 331, 356, 368, 377, 389, 399, 416, 777, 779, 785, 791, 801, 826, 896, 901; ζ = 1/2: 69 (×2), 93 (×2), 102 (×2), 154 (×2), 179 (×2), 183 (×2), 200 (×2), 219 (×2), 265 (×2), 298 (×2), 328 (×2), 367 (×2), 374 (×2), 398 (×2), 774 (×2), 789 (×2), 830 (×2), 900 (×2).", "Along (0, 0, ζ), ζ = 0: as above; ζ = 1/2*: 27 (×2), 62, 67, 98 (×2), 138 (×2), 161, 176 (×2), 200 (×2), 205, 216, 232 (×2), 236, 281, 321 (×2), 327, 331, 374, 387 (×2), 414, 418, 772 (×2), 793 (×2), 808, 833, 889, 908; ζ = 1: 49 (×2), 67 (×2), 84 (×2), 141 (×2), 169 (×2), 193 (×2), 199 (×2), 215 (×2), 218 (×2), 327 (×2), 336 (×2), 358 (×2), 386 (×2), 413 (×2), 769 (×2), 797 (×2), 849 (×2), 901 (×2)."]}, "run_times": {"this_calculation": ["The learned potential PET-OMAD, relaxation, and finite-displacement phonons in a supercell (96 atoms, 72 displacements): 30 s on 4 vCPUs (AMD EPYC).", "phonopy, phonon spectrum and thermal properties from given force constants (12 atoms): 2 s on 4 vCPUs (AMD EPYC).", "phonopy, phonon dispersion from given force constants (12 atoms): 1 s on 4 vCPUs (AMD EPYC).", "Together these used 2.2 vCPU-minutes."]}}